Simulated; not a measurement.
{"formula": "TlH3F4", "space_group": "R-3c", "property": "refractive index and optical absorption", "method": {"name": "r²SCAN by independent particles, moved to HSE06's gap, without excitons, local fields, phonons or spin–orbit coupling", "program": "dft", "known_error": "In our tests on 54 crystals with direct gaps over 1.2 eV, it missed the refractive index measured below the gap by 3% on average, while Abbe numbers were about a quarter too high, and absorption near the edge was often only half the measured."}, "notes": ["The onsets share the error of HSE06's gap. In our tests on ten halides of Tl or Pb, HSE06 without spin–orbit coupling missed the measured gap by 0.3 eV on average, either way.", "In our tests on five halides of Tl or Pb, HSE06's gap with the coupling was 0.4 to 1.0 eV narrower than the measured one.", "Coordinates of k are in the reciprocal axes of the conventional cell.", "The remaining notes are on the crystal's structure and ground state.", "Without spin–orbit coupling, the gap in r²SCAN of a halide of Tl or Pb is typically about 10% too narrow.", "With spin–orbit coupling a gap in r²SCAN is usually too narrow, so it needn't be nearer the real one than the gap without."], "caution": "Some of these results are doubtful; see the notes after them.", "structure": {"cell": {"a": 7.731, "c": 12.02}, "sites": [["Tl", "6b", 0, 0, 0], ["H", "18e", 0.1842, 0, 0.25], ["F", "6a", 0, 0, 0.25], ["F", "18e", 0.311, 0, 0.25]], "relaxed_in": "r²SCAN", "starting_structure": "a calculated one, made by putting other elements into a structure from the Materials Project or the Crystallography Open Database and relaxing it with the learned potential PET-OMat"}, "values": {"refractive_index_at_long_wavelengths": 1.53, "electronic_permittivity": 2.35, "refractive_index_at_589_nm": 1.55, "refractive_index_at_589_nm_by_polarisation": {"across c": 1.56, "along c": 1.54}, "birefringence_at_long_wavelengths": 0.02, "birefringence_at_589_nm": 0.018, "abbe_number": 43, "onset_of_direct_absorption_at_1_per_μm_eV": 6.77, "onset_above_band_gap_eV": 0.51, "onset_of_direct_absorption_at_10_per_μm_eV": 6.82, "direct_absorption_at_589_nm_per_μm": 0, "efficiency_of_an_ideal_solar_cell_0.5_μm_thick_by_direct_absorption_percent": 0.0}, "ground_state": {"method": "r²SCAN", "program": "dft", "energy_above_hull_meV_per_atom": 0, "magnetic_order": "none"}, "notes_on_the_results": {"notes": ["Every transition is moved up by 0.75 eV, which makes the least direct gap 6.77 eV, as in HSE06. The band gap in HSE06 is 6.26 eV, and without phonons nothing is absorbed between the two.", "The transition across r²SCAN's least direct gap, at the zone-boundary point k = (0, 0.5, 1), is allowed: its Kane energy 2|p|²/m is 4.09 eV, as a mean over polarisations (2.7 across c and 6.8 along c). That is summed over the 2 transitions within about 0.03 eV of the lowest.", "Up to 14 eV, the mean ε₂, smoothed by 0.1 eV, has peaks of 4.4 at 7.4 eV and 2.9 at 9.3 eV.", "Spin–orbit coupling, which is left out, narrows the least direct gap by 0.34 eV, and may move the onsets by as much."]}, "run_times": {"this_property": ["HSE06 single point with band energies (16 atoms, 32 k-points, bands at 1 k-point): 12 s on 16 vCPUs (AMD EPYC).", "r²SCAN single point with independent-particle optics (16 atoms, 108 k-points, 93 bands, k·p interpolation between the k-points): 29 s on 4 vCPUs (Intel Xeon).", "r²SCAN single point with independent-particle optics (16 atoms, 108 k-points, 1 k-point for the optics, 33 empty bands): 10 s on 4 vCPUs (Intel Xeon).", "Together these used 5.8 vCPU-minutes."]}}